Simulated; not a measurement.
{"formula": "FrK4I5", "space_group": "Immm", "property": "band gap", "method": {"name": "HSE06, without phonons or spin–orbit coupling, but for the values that name the coupling", "program": "dft"}, "notes": ["The change that spin–orbit coupling makes to the gap is from HSE06 made self-consistent with it.", "The remaining notes are on the crystal's structure and ground state.", "Nearly all the compounds of Fr from which the hull is built are copies of like elements' compounds, so a missing competing phase is likelier than usual."], "values": {"band_gap_eV": 4.8, "gap_type": "direct", "valence_top_at": "Γ", "conduction_bottom_at": "Γ", "least_direct_gap_eV": 4.8, "band_gap_with_spin_orbit_eV": 4.46, "least_direct_gap_with_spin_orbit_eV": 4.46}, "structure": {"cell": {"a": 5.027, "b": 7.269, "c": 25.527}, "sites": [["Fr", "2a", 0, 0, 0], ["K", "4i", 0, 0, 0.2066], ["K", "4i", 0, 0, 0.3982], ["I", "2d", 0.5, 0, 0.5], ["I", "4j", 0.5, 0, 0.113], ["I", "4j", 0.5, 0, 0.3024]], "relaxed_in": "r²SCAN+rVV10", "starting_structure": "a guess, made by putting other elements into another crystal's structure, with its cell estimated from like compounds, by learned potentials and a fit to DFT's volumes"}, "ground_state": {"method": "r²SCAN+rVV10", "program": "dft", "energy_above_hull_meV_per_atom": 31, "band_gap_eV": 4.32, "band_gap_with_spin_orbit_eV": 4.0, "magnetic_order": "none"}, "notes_on_the_results": {"on_the_method": {"known_error": "In our tests on ten ionic halides to which it gave 4 to 6 eV, HSE06 was 1.1 to 2.6 eV narrower than the measured band gap."}}, "run_times": {"this_property": ["HSE06 single point with band energies (10 atoms, 15 k-points, bands at 5 k-points): 29 s on 32 vCPUs (Intel Xeon).", "HSE06 single point (10 atoms, 15 k-points): 14 s on 16 vCPUs (Intel Xeon).", "HSE06+SOC single point (10 atoms, 15 k-points): 4.8 min on 32 vCPUs (Intel Xeon).", "Together these used 2.9 vCPU-hours."]}}